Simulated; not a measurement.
{"film": "amorphous In–Ga oxide (In:Ga = 2:1)", "defect": "an added O₂ molecule", "series": "O₂ molecules in amorphous In–Ga oxide (In:Ga = 2:1), from site to site", "method": "Plane-wave PAW DFT in our DFT code, at the one k-point (¼, ¼, ¼) and at the film's own fixed lattice. r²SCAN found the structures, with the middle of a smooth cutoff at 330 eV in the searches and then at 540 eV. HSE06, DD-PBE0 and HISS are single points at those structures, at 510 eV. DD-PBE0 has 1/ε∞ = 0.259 of exact exchange, by the film's calculated ε∞, and HISS is a double range-separated hybrid. An even number of electrons was relaxed without spin, and then tested for a lower magnetic state in r²SCAN, but not in the hybrids. \"HSE06, relaxed\" is no single point, but has each structure converged again in HSE06. At each charge DFT relaxed starting structures about the site. Where a first round of those gave a form of the wanted sort, with an even number of electrons, a learned potential proposed more. The lowest form of that sort was taken, which needn't be the lowest in the cell. Where hops were searched, it then settled, step by step, into any lower minimum that it reaches with its charge kept, either over less than 0.2 eV or, if that minimum is no hop away, by a way no higher than its lowest hop. The film wasn't annealed about it. The two added O stay bonded: as a molecule at 0, a superoxide at −1 and a peroxide at −2. Unlike other even forms, the molecule was relaxed with spin, as a triplet, and has to keep at least 1.4 of its spin of 2 on its own atoms. Two separate added O may lie lower, and so may the charge −4, as two oxide ions. The first starts lay within about 3.5 Å of the chosen O, and were followed wherever they relaxed to. No dispersion correction was added, which would lower a molecule's energy in the film. Its turning and rattling are treated as harmonic vibrations, which is crude in a wide void. A formation energy has the Fermi level at the same method's conduction edge, counts O from ½O₂ at rest, and has Kumagai and Oba's correction for a charge's images. A level (q/q′) is the Fermi level at which those charges' lowest forms tie. Unless they say otherwise, levels are counted from the same method's conduction edge in the perfect cell, with its atoms at rest, so a positive one is in the band. The valence edge is that cell's highest filled level, and a level under it means that the holes would rather be in the band. Two charges' forms may lie at different places, and what is calculated from both then includes the energy of that move. The edges are from a 2×2×2 mesh through Γ. Electrons that spread over more than a quarter of the atoms are the band's, and give no value. Atoms' charges and spins, lengths and harmonic wavenumbers are r²SCAN's, the last with all but the defect's own atoms held. A free energy adds the ideal gases, those atoms' modes and an O₂'s spin states, less the chosen O's three modes for each O of the film that those atoms include or replace, and no other change in the film's vibrations or edges. To see whether the glass itself had relaxed, each of r²SCAN's forms was undone and relaxed, which can miss a gain. A form one hop away wasn't, and may include one. It's the end of a hop that was recorded, and others may end lower. In, Ga and Zn count as bonded to O, F or N within 2.65, 2.35 and 2.5 Å, and to Cl within 0.35 more. Two anions are bonded within 2.1 Å, or 2.3 with Cl. A metal's count of O leaves out an added O₂. Its bond to O is broken or made if it passes that length by 0.15 Å on both sides. Coordinates are in Å from the middle of the defect's anions, or from the O that has most of a lone hole, as are a form's distances to the chosen site and to other forms. The film's change leaves out any atom that is added or taken out, with its bonds.", "film's_making": "The film is modelled by 8 cubic, periodic and stoichiometric cells of 180 atoms, with no surface and no hydrogen of their own. A learned potential cooled each from a melt, at 10 K/ps from 1,900 to 700 K, at no pressure. r²SCAN relaxed the cells to zero pressure, though a cube keeps a shear stress of about 1 GPa, and aged them: it put a vacancy (neutral, and +2) or a proton at each O, or a hydride beside each metal atom, relaxed, undid that and relaxed again, and kept any form that was over 0.04 eV lower with no O–O or metal–metal bond. A wider search can still find lower ones. A sputtered or ALD film isn't made so, and its structure may differ.", "known_errors": "At 30 sites of ten such defects in three compositions, r²SCAN's search was repeated with up to twice the starts and other random shakes. Of their 55 forms, 51 kept their energy within 0.05 eV. The other four differed by 0.3 to 0.5 eV (20 to 35% of r²SCAN's mean gap), two each way, so a search can miss a lower form. In cells four times as large, relaxed again in r²SCAN at the lower cutoff and with no new search, 55 formation energies moved by 0.13 eV, and 39 levels by 0.12 (root mean squares; both about 9% of that gap). Those of charged added O, of two holes and of two trapped electrons moved by up to 0.5. At the same structures, 16 r²SCAN levels differed in VASP by 0.04 eV, and 47 formation energies by 0.08 (root mean squares; 3 and 6% of that gap). From each method's conduction edge, 27 two-electron levels of added O, and of N, F or Cl in an O's place, lay on average 0.60 eV higher in r²SCAN than in the RPA with G₀W₀'s edge, and 0.42 higher in HSE06 (20 and 14% of G₀W₀'s gap). DD-PBE0's and HISS's differed from the RPA's by 2 and 4% of it (root mean squares).", "lab_check": "No energy or level of this defect in an amorphous film was compared with a measurement, so those and their trends with composition are unchecked. We found no sound measured energy of a peroxide of In, Ga or Zn. In crystals, the enthalpies of making Li₂O₂, SrO₂ and BaO₂ from their metals' oxides and O₂ were compared with measured ones, at 298 K and with r²SCAN's harmonic modes. HSE06's were too high by 0.29 eV for each added O (a root mean square; 49% of their size), which misses our bar of 0.2 eV, DD-PBE0's by 49%, HISS's by 41% and r²SCAN's by 27%. HSE06's changes between metals were off by 17% of the measured changes, within our bar of 50%. HSE06's gap of amorphous InGaZnO₄ is 21% under measured ones, and DD-PBE0's and HISS's are 8 to 9% over.", "cell": {"atoms": "In48 Ga24 O108", "side_Å": 13.2, "film's_density_g/cm³": 6.44}, "site": "cell 5, site 177, an O that was chosen beside its cell's widest void", "cell's_gap_eV": {"r²SCAN": 1.41, "HSE06": 2.38, "DD-PBE0": 3.16, "HISS": 3.32, "HSE06, relaxed": 2.33}, "calculated_static_permittivity_in_the_correction": 14.8, "charges": [{"charge": "0", "starting_structures": "28, of which 4 shared their charge with a band, or had another spin on the molecule", "it_is": "a triplet O₂ molecule", "bonds": ["O–O at 1.225 Å"], "its_anions": [{"atom": "O", "its_metals_(and_how_many_O_each_has)": "none", "Bader_charge_e": -0.13, "spin": 0.83}, {"atom": "O", "its_metals_(and_how_many_O_each_has)": "In at 2.62 Å (5 O)", "Bader_charge_e": -0.14, "spin": 0.83}], "from_the_chosen_site_Å": 2.62, "film's_change": {"furthest_move": "O by 0.74 Å", "move_over_0.5_Å": "3 O", "bonds_broken": "2 In–O", "bonds_made": "2 In–O"}, "atoms_within_3.5_Å_xyz": "O 0.43 0.43 -0.09; O -0.43 -0.43 0.09; O 0.20 0.31 2.61; O -2.48 0.96 0.15; O -1.05 1.10 -2.19; Ga 0.89 -1.38 2.19; In -1.11 1.93 1.62; O 2.31 -1.36 0.89; Ga -2.42 -0.02 -1.50; O -0.16 -2.58 1.19; Ga 2.77 -0.31 -0.63; O -1.27 -1.45 -2.16; In 0.49 -0.08 -2.87; O 1.59 -1.70 -1.76; In 0.07 -2.82 -0.84; O 0.33 2.97 0.48; O 2.13 0.94 -2.02; O 2.97 1.29 0.39", "its_own_atoms'_wavenumbers_cm⁻¹": [1435, 296, 242, 214, 179, 144], "formation_energy_eV": {"r²SCAN": 1.52, "HSE06": 2.04, "DD-PBE0": 2.03, "HSE06, relaxed": 2.13}, "to_add_for_a_free_energy_eV": {"against": "0.2 bar of O₂", "100 °C": 0.68}}, {"charge": "−1", "starting_structures": "14, of which 1 shared their charge with a band, or had another spin on the molecule", "it_is": "a superoxide ion", "bonds": ["O–O at 1.328 Å"], "its_anions": [{"atom": "O", "its_metals_(and_how_many_O_each_has)": "Ga at 2.15 Å (5 O), In at 2.27 Å (4 O)", "Bader_charge_e": -0.46, "spin": 0.41}, {"atom": "O", "its_metals_(and_how_many_O_each_has)": "In at 2.42 Å (6 O)", "Bader_charge_e": -0.4, "spin": 0.45}], "from_the_chosen_site_Å": 2.82, "film's_change": {"furthest_move": "O by 0.93 Å", "move_over_0.5_Å": "5 O", "bonds_broken": "3 In–O", "bonds_made": "2 In–O"}, "its_own_atoms'_wavenumbers_cm⁻¹": [1137, 497, 322, 284, 231, 151], "highest_filled_Kohn–Sham_level,_where_it's_over_the_valence_edge_and_lies_at_the_defect,_from_the_conduction_edge_eV": {"r²SCAN": -0.9, "HSE06": -2.05, "DD-PBE0": -2.84, "HSE06, relaxed": -1.92}, "formation_energy_eV": {"r²SCAN": 1.05, "HSE06": 1.33, "DD-PBE0": 0.97, "HSE06, relaxed": 1.36}, "of_which_the_images'_correction_in_r²SCAN_eV": 0.08, "to_add_for_a_free_energy_eV": {"against": "0.2 bar of O₂"}}, {"charge": "−2", "starting_structures": "40", "it_is": "a peroxide ion", "bonds": ["O–O at 1.462 Å"], "its_anions": [{"atom": "O", "its_metals_(and_how_many_O_each_has)": "Ga at 1.90 Å (4 O), In at 2.32 Å (5 O)", "Bader_charge_e": -0.75}, {"atom": "O", "its_metals_(and_how_many_O_each_has)": "Ga at 1.87 Å (4 O), In at 2.33 Å (6 O)"}], "from_the_chosen_site_Å": 4.45, "film's_change": {"furthest_move": "O by 1.16 Å", "move_over_0.5_Å": "5 O", "bonds_broken": "3 In–O and 1 Ga–O", "bonds_made": "5 In–O"}, "its_own_atoms'_wavenumbers_cm⁻¹": [897, 640, 523, 330, 316, 267], "highest_filled_Kohn–Sham_level,_where_it's_over_the_valence_edge_and_lies_at_the_defect,_from_the_conduction_edge_eV": {"HSE06": -1.75, "DD-PBE0": -2.54, "HISS": -2.78, "HSE06, relaxed": -1.7}, "formation_energy_eV": {"r²SCAN": 0.51, "HSE06": 0.5, "DD-PBE0": -0.21, "HSE06, relaxed": 0.55}, "of_which_the_images'_correction_in_r²SCAN_eV": 0.31, "to_add_for_a_free_energy_eV": {"against": "0.2 bar of O₂", "100 °C": 0.8}}], "between_the_charges'_forms_in_r²SCAN_Å": {"0 and −1": 0.7, "0 and −2": 6.8, "−1 and −2": 7.1}, "levels_from_the_conduction_edge_eV": {"(0/−2)": {"r²SCAN": -0.5, "HSE06": -0.77, "DD-PBE0": -1.12, "HISS": -1.31, "HSE06, relaxed": -0.79}, "(0/−1)": {"r²SCAN": -0.47, "HSE06": -0.71, "DD-PBE0": -1.06, "HISS": -1.23, "HSE06, relaxed": -0.76}, "(−1/−2)": {"r²SCAN": -0.54, "HSE06": -0.83, "DD-PBE0": -1.18, "HISS": -1.39, "HSE06, relaxed": -0.81}}, "correlation_energy_U,_the_second_electron's_level_less_the_first's_eV": {"r²SCAN": -0.07, "HSE06": -0.12, "DD-PBE0": -0.12, "HISS": -0.16, "HSE06, relaxed": -0.04}, "stablest_of_these_charges_at_the_conduction_edge,_before_any_hop": {"r²SCAN": "−2", "HSE06": "−2", "DD-PBE0": "−2", "HISS": "−2", "HSE06, relaxed": "−2"}, "those_methods_agree_on_it": true, "notes": ["HSE06's relaxation of the perfect film moved an atom by 0.6 Å, so its formation energies may include a change of the film's own."], "note_on_the_runs": "A run of rough relaxations has up to four, with the time of all and the steps of the longest.", "run_times": ["rough r²SCAN relaxations of a search, in our DFT code, 8 runs (180 to 182 atoms): 73 to 4,621 s each on 8 vCPUs (AMD EPYC, Intel Xeon).", "rough r²SCAN relaxations of a search, in our DFT code, 31 runs (180 to 182 atoms): 97 to 3,070 s each on 4 vCPUs (AMD EPYC, Intel Xeon).", "relaxations with a learned potential, and not DFT, 2 runs (182 atoms): 6 to 10 s each on one shared H100.", "r²SCAN relaxation and single point, in our DFT code (182 atoms): 1,607 s on 16 vCPUs (AMD EPYC).", "single points in HSE06, DD-PBE0, HISS, with the search for lower states, in our DFT code, 3 runs (182 atoms): 55 to 259 s each on one H100.", "HSE06 relaxation and single point, in our DFT code, 3 runs (182 atoms): 26 to 108 s each on one H100.", "r²SCAN force constants by finite differences, in our DFT code, 4 runs (180 to 182 atoms): 341 to 1,675 s each on 8 vCPUs (AMD EPYC, Intel Xeon).", "r²SCAN relaxation and single point, in our DFT code, 6 runs (180 to 182 atoms): 265 to 849 s each on 8 vCPUs (AMD EPYC, Intel Xeon).", "the molecule O₂ in each method, in our DFT code (2 atoms): 82 s on one H200.", "single points in HSE06, DD-PBE0, HISS, with the search for lower states, in our DFT code (180 atoms): 40 s on one H200.", "HSE06 relaxation and single point, in our DFT code (180 atoms): 22 s on one H200.", "single points in r²SCAN, HSE06, DD-PBE0, HISS, with the search for lower states, in our DFT code (180 atoms): 133 s on one H200.", "single points in HSE06, with the search for lower states, in our DFT code (180 atoms): 39 s on one H200."]}